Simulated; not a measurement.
{"formula": "ZnMn2F6", "space_group": "Pnnm", "property": "effective masses", "method": {"name": "r²SCAN+U without spin–orbit coupling or phonons, as the bare bands' conductivity masses, averaged over each edge's carriers at 300 K", "program": "The DFT code and BoltzTraP2 26.3.1"}, "notes": ["A carrier's mass is the harmonic mean over directions.", "The distance to the next band is the least at one k-point, among the states within 0.1 eV of the edge.", "The moments are held in their order, which a real crystal may have lost at 300 K. Another order, even of nearly the same energy, can halve or double a heavy mass.", "These masses can depend strongly on the U, and with the same U two codes differed by a quarter in one of our tests. Real carriers in such a crystal may hop as small polarons, which are left out.", "Coordinates of k are in the reciprocal axes of the conventional cell.", "The remaining notes are on the crystal's structure and ground state.", "In our tests on five chlorides and bromides, the gap in r²SCAN with a U was up to 1.5 eV too narrow. We have tested no fluoride, whose gap may be several eV too narrow.", "r²SCAN+U can choose the wrong magnetic order, or give one to a crystal that really has none."], "caution": "Some of these results are doubtful; see the notes after them.", "values": {"electron_mass_mₑ": 0.53, "electron_masses_by_direction_mₑ": {"along b": 0.51, "along c": 0.52, "along a": 0.57}, "electron_density_of_states_mass_mₑ": 0.53, "effective_density_of_conduction_states_at_300_K_per_cm3": 9.7e+18, "conduction_bottom_at": "Γ", "distance_to_the_next_conduction_band_of_its_spin_eV": 1.85, "hole_mass_mₑ": 17, "hole_masses_by_direction_mₑ": {"along c": 11, "along b": 20, "along a": 28}, "hole_density_of_states_mass_mₑ": 13, "effective_density_of_valence_states_at_300_K_per_cm3": 1.2e+21, "valence_top_at": "zone-boundary point k = (0.5, 0.5, 0.5)", "distance_to_the_next_valence_band_of_its_spin_eV": 0.0}, "structure": {"cell": {"a": 4.919, "b": 5.455, "c": 8.947}, "sites": [["Zn", "2a", 0, 0, 0], ["Mn", "4f", 0, 0.5, 0.1884], ["F", "4g", 0.1936, 0.3219, 0], ["F", "8h", 0.2237, 0.8377, 0.1657]], "relaxed_in": "r²SCAN+U (U = 1.7 eV on Mn)", "starting_structure": "a calculated one from the Alexandria database"}, "ground_state": {"method": "r²SCAN+U", "program": "dft", "energy_above_hull_meV_per_atom": 32, "magnetic_order": "antiferromagnetic"}, "notes_on_the_results": {"notes": ["The remaining notes are on the crystal's structure and ground state.", "Another structure of this formula, one from Alexandria in space group P4_2/mnm, lies 29 meV per atom below the crystal."], "on_the_method": {"known_error": "We have no test on magnets or on bands as narrow as its holes', whose masses depend strongly on the functional and the U, and whose real carriers often hop as small polarons."}}, "run_times": {"this_property": ["r²SCAN+U single point with band energies, 5 runs (18 atoms, 150 k-points, spin-polarised): from 20 s (bands at 118 k-points) to 96 s (bands at 320 k-points) on 16 vCPUs (AMD EPYC), summing to 4.1 min.", "BoltzTraP2, band interpolation and Boltzmann transport (18 atoms, 10 bands, 296 irreducible k-points): 6 s on 4 vCPUs (Intel Xeon).", "Together these used 65 vCPU-minutes."]}}